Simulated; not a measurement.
{"formula": "Ba3NbV2O9", "space_group": "Cm", "property": "altermagnetism and spin splitting", "method": {"name": "r²SCAN+U (U = 1 eV on V)", "program": "dft", "known_error": "Its classing of a given order agreed with a second analysis for all 137 antiferromagnets in our tests, so it is as sure as the calculated order and structure."}, "notes": ["These values belong to the calculated collinear order, which may well not be the real one, and another order would have others.", "The remaining notes are on the crystal's structure and ground state.", "In our tests on oxides, the gap in r²SCAN with a U missed measured ones by 0.5 eV on average, and was about as often too wide as too narrow.", "r²SCAN+U can choose the wrong magnetic order, or give one to a crystal that really has none.", "With a U, an order of the d orbitals can distort a crystal far more than it really does."], "caution": "The crystal's structure or ground state is in some doubt; see the notes after the results.", "values": {"is_altermagnet": false, "largest_spin_moment_within_a_sphere_μB": 1.43, "best_other_order_less_best_altermagnet_meV_per_magnetic_atom": -111}, "structure": {"cell": {"a": 9.846, "b": 5.679, "c": 6.965, "beta": 90.03}, "sites": [["Ba", "2a", 0, 0, 0], ["Ba", "2a", 0.3323, 0, 0.6701], ["Ba", "2a", 0.666, 0, 0.3326], ["Nb", "2a", 0.0001, 0, 0.4997], ["V", "2a", 0.3301, 0, 0.1598], ["V", "2a", 0.6666, 0, 0.8482], ["O", "2a", 0.1611, 0, 0.335], ["O", "2a", 0.5113, 0, 0.9872], ["O", "2a", 0.8266, 0, 0.6682], ["O", "4b", 0.0808, 0.2469, 0.6667], ["O", "4b", 0.2522, 0.2521, 0.9991], ["O", "4b", 0.4151, 0.2494, 0.334]], "relaxed_in": "r²SCAN+U (U = 1 eV on V)", "starting_structure": "a calculated one from the Alexandria database"}, "ground_state": {"method": "r²SCAN+U", "program": "dft", "energy_above_hull_meV_per_atom": 19, "magnetic_order": "antiferromagnetic", "kind_of_order_is_decided_in_this_method": false}, "notes_on_the_results": {"notes": ["In the calculated order, spins are parallel out to 3.92 Å, and opposed in all of the V1–V2 pairs at 3.96 Å and in 2/3 of the V1–V1 pairs at 5.68 Å. An element's sites are numbered as they come in the structure. The real crystal's pattern can be another.", "It isn't an altermagnet, since a translation takes one spin's atoms to the other's, which makes the two spins' bands the same at every k-point. Of the orders that were searched, the best altermagnet lies 111 meV per V higher. That compares the best order of each sort on the structure and k-points of the search's rougher runs, and so leaves out what each gains by relaxing.", "The remaining notes are on the crystal's structure and ground state.", "The crystal's relaxation began in space group P-3m1 with 15 atoms in the primitive cell, and didn't keep that symmetry.", "The lowest calculated mixture of competing phases rests on the fitted energy of V, with which that metal's compounds are usually off by 0.1 eV for each of its atoms, and seldom by over 0.3. Alloys and other metal-rich compounds of V are left out in r²SCAN+U, and one of them might lower the mixture.", "Against the structure on which the magnetic orders were first compared, the lowest one's relaxation shifts atoms by up to 0.08 Å."]}}